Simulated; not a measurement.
{"formula": "NdSF", "space_group": "P4/nmm", "property": "point defect", "of": {"defect": "interstitial F"}, "method": {"name": "HSE06 supercell at one k-point, with the atoms held where r²SCAN left them after a search in PBEsol, and corrected for its size", "program": "VASP 6.6.1, with our DFT code for the band gap and the permittivities, and pydefect 0.10.1 for the correction"}, "notes": ["Charges from +1 to −1 were calculated, in a supercell of 48 atoms whose images lie 10.5 Å apart. There, at one mean-value k-point, away from Γ, VASP relaxed nine defect structures with PBEsol, and then, with r²SCAN, the best at each charge that the defect held. A relaxation stops, often at its first step in the second functional, once it is predicted to gain under 4 meV more in the first or 8 meV in the second, and that gain is counted. One that runs out of steps may have up to 50 meV left. The size correction (after Kumagai and Oba) uses a static permittivity of 13.6 to 15.6 by axis.", "Only its likeliest places were calculated, so a lower one may have been missed. Only the nearest neighbours are listed, so longer bonds may be left out.", "The remaining notes are on the crystal's structure and ground state.", "Nd is calculated as trivalent, with its 4f electrons held in the core, so their moment and levels are left out. Its PAW file is pslibrary's, regenerated with an added f projector that was set by agreement with VASP.", "The gap in r²SCAN is typically 20 to 30% too narrow, by our tests."], "structure": {"origin_choice": 2, "cell": {"a": 3.946, "c": 6.935}, "sites": [["Nd", "2c", 0.25, 0.25, 0.2281], ["S", "2c", 0.25, 0.25, 0.6487], ["F", "2a", 0.75, 0.25, 0]], "relaxed_in": "r²SCAN", "starting_structure": "a measured one from the Crystallography Open Database"}, "values": {"host_band_gap_eV": 2.16, "stable_charges": [1, -1], "transition_levels": [{"charges": "+1/-1", "above_valence_band_eV": 1.81, "below_conduction_band_eV": 0.35}]}, "ground_state": {"method": "r²SCAN", "program": "our DFT code", "energy_above_hull_meV_per_atom": 0, "magnetic_order_without_4f_moments": "none"}, "notes_on_the_results": {"notes": ["VASP then ran HSE06 on two of the defect's structures and on the perfect cell, with the atoms held. Those are the states that were stable in r²SCAN or might become so, and the hybrid hasn't tested any other charge. The valence-band top is the perfect cell's highest level, moved by r²SCAN's step from its k-point to the true top, and the gap of 2.2 eV is HSE06's by our DFT code. The 4f electrons of Nd are held in the core, so any band edge, level or trapping that they would bring is left out.", "As the Fermi level rises through the gap, the defect's charge goes from +1 to −1. (+1/−1) lies 1.81 eV above the valence-band top and 0.35 eV below the conduction-band bottom. It takes more than one electron at once (negative U), and there the charge 0 lies 0.32 eV higher by a hydrogen-like estimate.", "Counting from the valence-band top, the study from r²SCAN's energies, in the same gap, has (+1/−1) at 1.64 eV.", "At a charge of −1, it has 4 S at 2.54 Å and 4 Nd at 2.56 Å. At a charge of +1, it has 1 S at 2.18 Å, 2 Nd at 2.24 to 2.46 Å and 2 F at 2.37 to 2.61 Å, and one S atom has moved 1.2 Å away from it."], "on_the_method": {"known_error": "This sort of defect wasn't checked systematically, but donors' levels deeper than 0.1 eV were 0.3 eV from measured ones on average, and anion vacancies' 0.5 eV."}}, "run_times": {"this_property": ["Our DFT code, r²SCAN single point (6 atoms, 96 k-points): 5 s on 4 vCPUs (Intel Xeon).", "Our DFT code, HSE06 single point with band energies (6 atoms, 108 k-points, bands at 2 k-points): 45 s on 16 vCPUs (Intel Xeon).", "Our DFT code, r²SCAN single point with band energies (6 atoms, 216 k-points, bands at 4 k-points): 6 s on 4 vCPUs (Intel Xeon).", "Our DFT code, r²SCAN DFPT Γ-point phonons, permittivity and Born charges with their ground state (6 atoms, 128 k-points, 128-point k-mesh for the field's response in a reduced basis, 1,008-point k-mesh for the sum of the electric susceptibility): 4.0 min on 4 vCPUs (Intel Xeon).", "pydefect, finite-size charge corrections, 11 runs: 1 to 3 s each on 4 vCPUs (AMD EPYC), summing to 23 s.", "Its runs, timed or not, include those on the perfect crystal, and the semilocal search for the defect's structures."]}}